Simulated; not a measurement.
{"formula": "PtSBr2", "space_group": "P-1", "property": "spin–orbit splittings at the band edges", "method": {"name": "r²SCAN with spin–orbit coupling", "program": "dft", "known_error": "In our tests on 11 semiconductors with no atom heavier than tellurium, r²SCAN's split-off energies were typically 5% under the measured ones (in Carrier and Wei, arXiv:cond-mat/0403409), while its gaps are usually too narrow, and its spin splittings have had only one test against measurement (Sakano et al., arXiv:1205.3005)."}, "notes": ["The bands, and so the gap, were made self-consistent with spin–orbit coupling, with no atom moved.", "The crystal has an inversion, which with time reversal keeps every level twofold, so no band's spins are split.", "Coordinates of k are in the reciprocal axes of the conventional cell.", "The remaining notes are on the crystal's structure and ground state.", "In our tests on compounds of Rh, Ir, Pd, Pt or Au with oxygen or a halogen, the gap in r²SCAN+rVV10 was typically 30 to 50% narrower than HSE06's, which may itself be too wide."], "values": {"r²SCAN_gap_without_the_coupling_eV": 1.66, "r²SCAN_gap_with_the_coupling_eV": 1.59, "valence_top_at": "near k = (0.46, 0.15, −0.54)", "conduction_bottom_at": "zone-boundary point k = (0.5, 0, −0.5)", "valence_spin_splitting_meV": 0, "valence_spin_splitting_coefficient_α_eV_Å": 0, "conduction_spin_splitting_meV": 0, "conduction_spin_splitting_coefficient_α_eV_Å": 0}, "structure": {"cell": {"a": 4.119, "b": 7.065, "c": 8, "alpha": 102.91, "beta": 99.1, "gamma": 111.44}, "sites": [["Pt", "2i", 0.0144, 0.2646, 0.001], ["S", "2i", 0.1045, 0.4817, 0.8285], ["Br", "2i", 0.0606, 0.9577, 0.7918], ["Br", "2i", 0.3599, 0.6972, 0.4205]], "relaxed_in": "r²SCAN+rVV10", "starting_structure": "a calculated one from the Alexandria database"}, "ground_state": {"method": "r²SCAN+rVV10", "program": "dft", "energy_above_hull_meV_per_atom": 89, "magnetic_order": "none"}, "notes_on_the_results": {"notes": ["Without the coupling, neither edge is a threefold level that lies clear of the other bands, so no split-off energy is given.", "The remaining notes are on the crystal's structure and ground state.", "Another structure of this formula, one from our own calculations in space group P-4m2, lies 48 meV per atom below the crystal."]}, "run_times": {"this_property": ["r²SCAN single point (8 atoms, 60 k-points): 13 s on 4 vCPUs (Intel Xeon).", "r²SCAN single point (8 atoms, 200 k-points): 4 s on 16 vCPUs (AMD EPYC).", "r²SCAN single point with band energies (8 atoms, 60 k-points, bands at 178 k-points): 4 s on 16 vCPUs (AMD EPYC).", "r²SCAN single point with band energies (8 atoms, 60 k-points, bands at 7 k-points): 13 s on 4 vCPUs (Intel Xeon).", "r²SCAN+SOC single point with band energies (8 atoms, 60 k-points, with a search for the band edges over many further k-points): 12 s on 16 vCPUs (Intel Xeon).", "Together these used 7.1 vCPU-minutes."]}}